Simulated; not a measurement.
{"material": "amorphous SiO₂/largely crystalline HfO₂ with an oxide layer of 50% Be and 50% Nb", "family": "dipole layers between amorphous silica and largely crystalline hafnia", "design": {"dopant": "Nb", "codopant": "Be", "share": 50}, "added_cations_1e14_per_cm2": {"Be": 3.63, "Nb": 3.63}, "method": "Learned potentials made this structure. NEP89 quenched the two films, and PET-MAD relaxed them, and then, with every mass set to 25 u, melted the middle of the stack at 5000 K, held it at 3200 K for 4.5 ps, cooled it to 1400 K in 9 ps and then to 100 K, and relaxed it. r²SCAN at 500 eV (PAW, Γ point, dipole correction) then relaxed it for up to 12 steps, towards 0.12 eV/Å. Atoms tagged 0 stayed where the potentials put them, and those tagged 2 moved as one body. The undoped stacks' and crystalline oxides' values were calculated beforehand in the DFT code, with the same PAW files. A threshold shift is the vacuum step of a blank, which is the same stack with a layer of HfO₂, less this stack's.", "check_against_measurements": "This method missed its check: for six elements, differences between mean shifts were 0.32 V off, where 0.25 was allowed and predicting no change gives 0.44. That supports a large change's direction, and not its size. The other quantities are unchecked. No measured shift was compared for Be. No measured shift was compared for Nb.", "limits": "There is no silicon channel, gate metal or fixed charge, and the layer was put at the interface by hand. The potentials have no explicit long-range electrostatics. PET-MAD's energies favour large dipoles more than r²SCAN's do, so it probably exaggerates differences between layers. The slab's free faces can set its gap. The melt's height is fixed by an assumed volume for each oxide, which the added thickness mostly repeats.", "note": "This is one small glass. Its step scatters from glass to glass by 0.6 to 1.2 V, depending on the layer, so only the mean of many is a prediction. A state's shares are as the DFT code divides it among the atoms, and another division would give other shares.", "zero_of_the_shifts": "The blank only adds HfO₂ to HfO₂, which should shift nothing, yet its vacuum step lies 0.26 ± 0.05 V from that of the stack with no layer, for an unknown cause. So the zero of these shifts is unsure by about that much, and those from the blank were mostly more negative than the measured ones. This layer's mean shift is negative from the blank and positive from the stack with no layer, so the calculation doesn't show which way it moves a threshold.", "threshold_shift_of_all_cells_V": {"mean": -0.103, "standard_error": 0.074, "cells": 126, "mean_from_the_stack_with_no_layer": 0.166}, "r2SCAN": {"vacuum_step_hafnia_less_silica_eV": -1.506, "slab_gap_eV": 3.085, "highest_filled_state_shares": {"Si": 0.0, "O": 0.95, "Hf": 0.05, "Nb": 0.0, "Be": 0.0}, "lowest_empty_state_shares": {"Si": 0.02, "O": 0.34, "Hf": 0.03, "Nb": 0.61, "Be": 0.0}, "threshold_shift_V": -0.188, "largest_force_left_eV_per_angstrom": 0.471, "dopants": {"Be": {"effective_coordination_number": 3.67, "oxygen_bond_angstrom": 1.63, "share_of_its_oxygens_on_Si": 0.4, "share_of_its_oxygens_on_Hf": 0.67}, "Nb": {"effective_coordination_number": 4.49, "oxygen_bond_angstrom": 1.915, "share_of_its_oxygens_on_Si": 0.37, "share_of_its_oxygens_on_Hf": 0.58}}, "Si_O_Si_bridges": 40, "oxygens_on_one_Si": 16, "O_O_bonds": 0}, "structure_from_the_learned_potentials": {"cell_angstrom": [10.5, 10.5, 29.0], "elements": "Si O O O O O Si O O O O O Si Si O Si O O O Si O O O Si O Si Si Si O O Si Si O Si Si Si O O O Si Si O Si O O Si O O O O O Si O Si O O O O Si O Si O Si O O O O O O O O O O O O O O O Hf Hf O O O O O Hf Hf Hf Hf O O O O O O O Hf O Hf Hf O Hf O Hf Hf O O O O O Hf O O O O O O Hf O O O Hf O O Hf Hf O Hf O O Hf O Hf Hf O Hf O O O O O O Hf Hf O O O O Nb Nb O O Be O O Be Nb O O O O Be Be O Nb O", "tags": "1101111100111111100001001000011101100010000010000010101010100010111001111112221212212121112122112122222122211121121221121211111222122122111222111111111111111111111111", "positions_angstrom": [[9.664, 2.428, 11.599], [9.492, 0.5, 15.191], [5.498, 1.942, 7.997], [5.53, 8.488, 12.112], [8.124, 2.56, 11.061], [3.59, 7.537, 10.394], [2.42, 6.65, 9.684], [6.808, 2.51, 13.375], [8.62, 5.064, 6.897], [3.021, 6.167, 8.203], [3.451, 3.352, 15.009], [7.383, 4.736, 12.017], [5.165, 7.77, 10.717], [6.912, 3.192, 11.937], [0.208, 6.33, 12.696], [5.056, 7.062, 16.34], [5.843, 6.311, 10.75], [2.45, 4.68, 5.994], [6.457, 4.384, 8.226], [3.416, 8.642, 6.458], [3.221, 0.674, 7.637], [8.132, 5.841, 9.552], [1.993, 8.897, 7.254], [6.089, 3.212, 7.175], [9.003, 9.53, 17.433], [8.752, 9.887, 7.519], [2.376, 6.126, 6.688], [6.188, 8.374, 8.009], [5.011, 3.895, 6.171], [3.676, 1.585, 10.082], [1.012, 5.044, 12.067], [4.348, 1.889, 11.515], [9.232, 0.253, 6.22], [7.402, 5.987, 11.007], [9.669, 9.53, 15.926], [0.744, 7.982, 7.781], [3.233, 3.182, 7.99], [9.786, 8.64, 7.692], [1.109, 7.555, 9.319], [7.53, 5.58, 8.013], [8.826, 3.444, 6.798], [0.48, 1.343, 7.837], [0.002, 1.269, 6.278], [3.533, 9.895, 5.428], [1.89, 5.518, 10.768], [3.462, 3.5, 6.39], [7.404, 2.807, 6.327], [4.726, 8.61, 7.391], [8.807, 0.345, 8.838], [3.287, 2.171, 5.484], [5.603, 1.713, 15.788], [3.953, 1.818, 8.539], [9.601, 1.489, 12.872], [2.821, 0.724, 6.031], [1.995, 4.492, 13.298], [9.991, 2.781, 5.87], [5.427, 3.08, 11.278], [9.069, 2.975, 8.34], [5.092, 9.812, 12.927], [6.768, 6.92, 7.591], [9.789, 1.638, 8.897], [0.836, 6.633, 6.85], [2.44, 2.938, 13.833], [7.237, 9.408, 7.345], [5.17, 0.576, 11.932], [10.459, 1.791, 10.34], [10.424, 3.883, 11.808], [3.229, 7.18, 5.777], [1.272, 0.677, 5.516], [3.156, 2.223, 12.568], [7.18, 4.22, 17.377], [5.984, 8.605, 9.588], [4.176, 0.26, 17.877], [6.172, 5.117, 19.581], [9.175, 1.86, 19.734], [10.191, 5.393, 23.523], [2.134, 5.399, 23.562], [7.702, 3.651, 21.754], [2.474, 1.525, 18.232], [0.986, 0.144, 23.143], [6.439, 9.664, 17.034], [10.228, 3.643, 21.566], [2.135, 8.892, 23.562], [3.794, 8.686, 19.9], [4.935, 5.405, 23.504], [2.645, 7.15, 19.033], [3.566, 8.898, 22.028], [0.214, 4.088, 19.55], [2.428, 5.626, 15.431], [4.388, 8.424, 15.728], [4.937, 1.904, 23.506], [2.153, 6.823, 17.083], [10.228, 7.145, 21.566], [4.977, 7.15, 21.546], [1.578, 0.318, 19.464], [6.304, 2.034, 19.301], [8.819, 5.401, 22.05], [3.046, 0.114, 15.667], [8.818, 1.901, 22.05], [0.986, 7.146, 23.145], [7.704, 7.153, 21.755], [6.227, 0.153, 23.138], [4.936, 8.902, 23.502], [7.576, 1.612, 14.91], [0.987, 3.644, 23.145], [2.448, 0.145, 21.744], [4.976, 3.648, 21.55], [0.555, 1.295, 17.4], [7.959, 1.546, 17.098], [4.361, 5.746, 15.747], [6.228, 3.652, 23.137], [9.028, 5.352, 19.967], [9.16, 8.991, 19.978], [7.376, 5.403, 23.567], [3.831, 1.845, 19.942], [2.45, 3.648, 21.748], [10.191, 8.901, 23.522], [10.217, 0.075, 19.162], [8.112, 7.121, 11.99], [2.137, 1.894, 23.562], [0.895, 9.999, 13.662], [6.228, 7.152, 23.134], [3.632, 5.485, 19.878], [6.634, 6.936, 16.053], [5.89, 7.065, 19.603], [8.126, 5.899, 16.799], [1.136, 2.117, 14.388], [3.567, 1.897, 22.03], [7.378, 1.904, 23.572], [7.7, 0.154, 21.756], [4.701, 3.754, 19.365], [7.375, 8.904, 23.568], [3.566, 5.4, 22.03], [5.286, 0.178, 19.516], [2.447, 7.148, 21.743], [8.818, 8.903, 22.049], [0.921, 8.313, 18.729], [1.018, 5.893, 19.516], [1.031, 4.366, 16.0], [4.975, 0.151, 21.549], [10.195, 1.895, 23.519], [10.226, 0.141, 21.563], [9.777, 7.16, 19.339], [10.452, 2.765, 16.114], [5.983, 10.166, 14.25], [9.915, 6.758, 17.279], [4.121, 3.099, 17.556], [3.544, 9.52, 13.259], [7.855, 2.757, 18.366], [9.171, 7.019, 13.554], [1.836, 3.231, 18.959], [2.031, 7.304, 14.43], [4.478, 2.838, 16.076], [8.7, 5.79, 14.746], [9.643, 3.72, 17.86], [7.492, 8.931, 18.078], [2.229, 9.208, 14.589], [4.725, 7.106, 17.973], [6.534, 9.131, 19.468], [7.686, 7.238, 18.426], [0.686, 8.961, 16.138], [0.776, 7.703, 17.164], [0.101, 0.858, 13.851], [8.753, 3.11, 15.195], [5.004, 10.303, 16.095], [9.069, 8.503, 14.733]]}, "structure_after_r2SCAN": {"cell_angstrom": [10.5, 10.5, 29.0], "elements": "Si O O O O O Si O O O O O Si Si O Si O O O Si O O O Si O Si Si Si O O Si Si O Si Si Si O O O Si Si O Si O O Si O O O O O Si O Si O O O O Si O Si O Si O O O O O O O O O O O O O O O Hf Hf O O O O O Hf Hf Hf Hf O O O O O O O Hf O Hf Hf O Hf O Hf Hf O O O O O Hf O O O O O O Hf O O O Hf O O Hf Hf O Hf O O Hf O Hf Hf O Hf O O O O O O Hf Hf O O O O Nb Nb O O Be O O Be Nb O O O O Be Be O Nb O", "tags": "1101111100111111100001001000011101100010000010000010101010100010111001111112221212212121112122112122222122211121121221121211111222122122111222111111111111111111111111", "positions_angstrom": [[9.826, 2.381, 11.597], [9.855, 0.42, 15.095], [5.498, 1.942, 7.997], [5.479, 8.562, 12.144], [8.292, 2.569, 11.088], [3.623, 7.549, 10.394], [2.454, 6.668, 9.673], [7.036, 2.626, 13.394], [8.62, 5.064, 6.897], [3.021, 6.167, 8.203], [3.71, 3.312, 14.922], [7.551, 4.8, 11.973], [5.189, 7.81, 10.747], [7.093, 3.254, 11.935], [0.411, 6.287, 12.674], [5.297, 6.989, 16.162], [5.914, 6.374, 10.825], [2.45, 4.68, 5.994], [6.457, 4.384, 8.226], [3.416, 8.642, 6.458], [3.221, 0.674, 7.637], [8.163, 5.874, 9.519], [1.993, 8.897, 7.254], [6.089, 3.212, 7.175], [9.31, 9.468, 17.331], [8.752, 9.887, 7.519], [2.376, 6.126, 6.688], [6.188, 8.374, 8.009], [5.011, 3.895, 6.171], [3.804, 1.569, 10.087], [1.182, 4.991, 12.031], [4.589, 1.901, 11.453], [9.232, 0.253, 6.22], [7.488, 6.061, 10.99], [9.971, 9.47, 15.838], [0.744, 7.982, 7.781], [3.233, 3.182, 7.99], [9.786, 8.64, 7.692], [1.128, 7.559, 9.321], [7.53, 5.58, 8.013], [8.826, 3.444, 6.798], [0.48, 1.343, 7.837], [0.002, 1.269, 6.278], [3.533, 9.895, 5.428], [1.982, 5.475, 10.703], [3.462, 3.5, 6.39], [7.404, 2.807, 6.327], [4.726, 8.61, 7.391], [8.807, 0.345, 8.838], [3.287, 2.171, 5.484], [5.837, 1.63, 15.582], [3.953, 1.818, 8.539], [9.805, 1.375, 12.831], [2.821, 0.724, 6.031], [2.248, 4.464, 13.194], [9.991, 2.781, 5.87], [5.628, 3.122, 11.236], [9.069, 2.975, 8.34], [5.533, 9.961, 12.952], [6.768, 6.92, 7.591], [9.789, 1.638, 8.897], [0.836, 6.633, 6.85], [2.701, 2.912, 13.75], [7.237, 9.408, 7.345], [5.472, 0.619, 11.834], [10.551, 1.76, 10.298], [10.611, 3.81, 11.834], [3.229, 7.18, 5.777], [1.272, 0.677, 5.516], [3.411, 2.195, 12.506], [7.531, 4.185, 17.274], [6.0, 8.619, 9.592], [4.809, 0.231, 17.809], [6.477, 5.198, 19.462], [9.551, 1.731, 19.59], [10.556, 5.281, 23.382], [2.499, 5.287, 23.421], [8.067, 3.539, 21.613], [2.881, 1.258, 18.022], [1.351, 0.031, 23.002], [6.8, 9.52, 16.696], [10.593, 3.53, 21.424], [2.5, 8.78, 23.421], [4.157, 8.396, 19.758], [5.301, 5.293, 23.363], [2.947, 6.994, 18.869], [3.931, 8.786, 21.886], [0.626, 3.925, 19.421], [2.685, 5.604, 15.238], [4.63, 8.38, 15.63], [5.302, 1.792, 23.364], [2.418, 6.737, 16.892], [10.593, 7.033, 21.425], [5.342, 7.038, 21.404], [2.016, 0.102, 19.289], [6.769, 2.169, 19.322], [9.184, 5.288, 21.909], [3.184, 0.062, 16.1], [9.184, 1.789, 21.908], [1.351, 7.033, 23.003], [8.069, 7.04, 21.613], [6.592, 0.041, 22.996], [5.301, 8.79, 23.36], [7.888, 1.524, 14.758], [1.353, 3.532, 23.003], [2.813, 0.033, 21.603], [5.341, 3.536, 21.408], [0.837, 1.112, 17.306], [8.152, 1.454, 16.969], [4.612, 5.701, 15.499], [6.594, 3.54, 22.996], [9.371, 5.202, 19.808], [9.498, 8.866, 19.853], [7.741, 5.29, 23.426], [4.231, 1.758, 19.785], [2.816, 3.536, 21.606], [10.556, 8.789, 23.38], [10.624, -0.067, 19.02], [8.262, 7.197, 11.911], [2.503, 1.782, 23.421], [1.368, 10.009, 13.623], [6.594, 7.04, 22.993], [3.903, 5.338, 19.742], [6.869, 6.873, 15.871], [6.12, 7.136, 19.433], [8.363, 5.887, 16.657], [1.415, 2.059, 14.261], [3.932, 1.785, 21.889], [7.744, 1.792, 23.431], [8.065, 0.042, 21.614], [5.107, 3.742, 19.226], [7.741, 8.792, 23.427], [3.932, 5.288, 21.888], [5.85, 0.359, 19.457], [2.813, 7.036, 21.601], [9.183, 8.791, 21.907], [1.213, 8.18, 18.59], [1.334, 5.752, 19.347], [1.323, 4.315, 15.818], [5.34, 0.039, 21.407], [10.561, 1.782, 23.377], [10.592, 0.029, 21.422], [10.068, 7.026, 19.205], [10.822, 2.66, 16.028], [6.706, 10.201, 14.046], [10.198, 6.661, 17.125], [4.572, 3.075, 17.418], [4.186, 10.025, 13.856], [8.27, 2.714, 18.201], [9.349, 6.998, 13.459], [2.139, 3.003, 18.685], [2.42, 7.39, 14.264], [4.801, 2.813, 15.935], [8.868, 5.726, 14.582], [10.021, 3.584, 17.749], [7.796, 8.891, 17.869], [2.57, 9.218, 14.713], [4.976, 6.956, 17.784], [6.867, 9.171, 19.227], [7.966, 7.213, 18.252], [0.98, 8.867, 16.042], [1.051, 7.581, 17.056], [0.404, 0.794, 13.776], [9.136, 2.993, 15.126], [5.321, 10.266, 15.956], [9.353, 8.441, 14.67]]}, "run_times": ["melt and quench of 2 cells with the learned potential PET-MAD, 64 runs (166 atoms): 3,505 to 8,430 s each on 4 vCPUs (AMD EPYC).", "r²SCAN relaxation, 128 runs (166 atoms): 115 to 928 s each on 16 vCPUs (AMD EPYC, Intel Xeon).", "HSE06 single point, 4 runs (166 atoms): 408 to 660 s each on 16 vCPUs (AMD EPYC, Intel Xeon)."]}